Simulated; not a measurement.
{"formula": "PtP2", "space_group": "Pa-3", "property": "Seebeck coefficient against doping and temperature", "of": {"carriers": "electrons"}, "method": {"name": "Boltzmann equation at a constant relaxation time, on HSE06's bands with spin–orbit coupling, as our own script fitted them to its levels and r²SCAN's", "program": "The DFT code and BoltzTraP2 26.3.1", "known_error": "In our only tests with gaps over 1 eV in r²SCAN, on three oxides and TiCoSb, whose gaps reach 2.2 eV, it fell short of all 14 measured coefficients, typically by a third."}, "notes": ["BoltzTraP2 interpolated the bands from 324 k-points that symmetry leaves distinct, and misses further points near the edges by about 1 meV.", "Each mass is that of one parabolic band with as many electrons and the same conductivity or Seebeck coefficient.", "While one sign of carrier conducts, the coefficient depends on how the relaxation time changes with energy, and not on its length. The second set of values has scattering in proportion to the density of states, which in doped crystals missed measurements by more, nearly always falling short, and sometimes had the wrong sign.", "Doping only moves the Fermi level in the static crystal's bands, which is crude at 10²¹ per cm³. Phonon drag and polarons are left out, and whether the crystal can be so doped or so heated isn't calculated.", "The remaining notes are on the crystal's structure and ground state.", "The gap in r²SCAN is typically 20 to 30% too narrow, by our tests."], "caution": "Some of these results are doubtful; see the notes after them.", "structure": {"cell": {"a": 5.725}, "sites": [["Pt", "4a", 0, 0, 0], ["P", "8c", 0.39, 0.39, 0.39]], "relaxed_in": "r²SCAN", "starting_structure": "a measured one from the Crystallography Open Database"}, "values": {"net_doping_per_cm3": [1e+18, 1e+19, 1e+20, 1e+21], "seebeck_coefficient_microvolt_per_K": {"300 K": [-468, -282, -161, -95], "600 K": [-682, -486, -304, -161], "900 K": [-778, -580, -386, -212]}, "seebeck_coefficient_with_scattering_by_density_of_states_microvolt_per_K": {"300 K": [-380, -190, -37, 37], "600 K": [-531, -334, -146, -6], "900 K": [-617, -419, -225, -63]}, "conductivity_over_relaxation_time_1e18_per_ohm_m_s": {"300 K": [0.078, 0.74, 5.2, 25], "600 K": [0.035, 0.34, 3.2, 24], "900 K": [0.026, 0.25, 2.5, 22]}, "undoped_seebeck_coefficient_microvolt_per_K": {"900 K": 648}, "undoped_seebeck_coefficient_with_scattering_by_density_of_states_microvolt_per_K": {"900 K": 588}, "undoped_conductivity_over_relaxation_time_1e18_per_ohm_m_s": {"900 K": 0.00075}, "undoped_carriers_of_each_sign_per_cm3": {"900 K": 6000000000000000.0}, "fermi_level_above_the_conduction_band_bottom_eV": {"300 K": [-0.07, -0.01, 0.07, 0.16], "600 K": [-0.25, -0.13, -0.01, 0.13], "900 K": [-0.47, -0.29, -0.11, 0.09]}, "conductivity_mass_in_electron_masses": {"300 K": [0.36, 0.38, 0.55, 1.1], "600 K": [0.81, 0.82, 0.89, 1.2], "900 K": [1.1, 1.1, 1.1, 1.3]}, "seebeck_mass_in_electron_masses": {"300 K": [0.82, 0.88, 1.5, 3.4], "600 K": [2.2, 2.2, 2.4, 3.4], "900 K": [3.0, 3.0, 3.1, 3.6]}, "highest_power_factor_over_relaxation_time_1e10_W_per_m_K2_s": {"300 K": 23, "600 K": 61, "900 K": 98}, "doping_at_that_power_factor_per_cm3": {"300 K": 8e+20, "600 K": 1e+21, "900 K": 1e+21}, "seebeck_coefficient_at_that_power_factor_microvolt_per_K": {"300 K": -106, "600 K": -161, "900 K": -212}, "gap_of_these_bands_eV": 1.69}, "ground_state": {"method": "r²SCAN", "program": "dft", "energy_above_hull_meV_per_atom": 0, "magnetic_order": "none"}, "notes_on_the_results": {"notes": ["The bands are r²SCAN's, corrected by a fit to HSE06's own levels at 34 k-points. Near the edges the fit misses a point that is left out of it by about 6 meV, on average.", "The bands have a gap of 1.69 eV, against a gap of 1.32 eV in r²SCAN with spin–orbit coupling.", "Within 0.3 eV of their bottom, the conduction bands have minima at R (one valley, shared by 3 bands), at a point near k = (0.18, 0.14, 0) (one valley, 0.13 eV higher) and at R (one valley, 0.28 eV higher). Here k is in the reciprocal axes of the conventional cell. Valleys with a barrier of under 15 meV between them count as one.", "The undoped values hang on the gap, and the coefficient above all on the assumption that electrons and holes have the same relaxation time. At 900 K they hold only for a perfect crystal, since a real one's defects can outnumber so few carriers. At 900 K the coefficient can be tens of μV/K off, since the sums count no state over 18 kT from the Fermi level. At 300 and 600 K the gap is too wide for the sums to give them.", "The highest power factor is sought among the dopings of 10¹⁷ to 10²¹ per cm³ that give the coefficient the carriers' own sign, and leave the Fermi level within 0.5 eV of the gap. At 600 and 900 K it is still rising at one of those limits.", "The remaining notes are on the crystal's structure and ground state.", "Learned potentials relaxed some other structures of this formula and put them higher, and DFT didn't calculate them, so one may still be lower."]}, "run_times": {"this_property": ["r²SCAN+SOC single point with band energies, 7 runs (12 atoms, 54 k-points): from 8 s (bands at 10 k-points) to 26 s (bands at 125 k-points) on 16 vCPUs (AMD EPYC), summing to 1.8 min.", "r²SCAN+SOC single point with band energies, 2 runs (12 atoms, 54 k-points): 10 s (bands at 4 k-points) and 11 s (bands at 3 k-points) on 4 vCPUs (AMD EPYC).", "Gaussian-process model of a hybrid's correction to the bands, 3 runs: 2 s each on 4 vCPUs, summing to 6 s.", "HSE06+SOC single point with band energies, 2 runs (12 atoms, 3×3×3 k-mesh, light settings): 51 s (bands at 12 k-points) and 65 s (bands at 18 k-points) on 16 vCPUs (AMD EPYC).", "BoltzTraP2, band interpolation and Boltzmann transport (12 atoms, 9 bands, 324 irreducible k-points): 10 s on 4 vCPUs (Intel Xeon).", "BoltzTraP2, band interpolation and search for valleys (12 atoms, 9 bands, 324 irreducible k-points): 9 s on 4 vCPUs (Intel Xeon).", "Together these used 62 vCPU-minutes."]}}